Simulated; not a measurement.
{"material": "amorphous Al₇₄Si₁₈Ba₈ oxynitride with 34% N", "nominal_atomic_percent": {"Al": 31.83, "Ba": 3.44, "N": 19.38, "O": 37.61, "Si": 7.74}, "how_its_cells_were_made": "The learned potential PET-MAD-S 1.6 cooled 6 melts of about 98 atoms (starting temperature 3400 to 4200 K) at 76 to 93 K/ps, with its pressure corrected to DFT's, to 45% of their starting temperature, and then to 300 K in a few ps. VASP, in r²SCAN+rVV10 without spin, then relaxed each glass's atoms and volume at 0 K. Springs kept the hot anions from pairing. So fast a quench leaves more disorder than a real glass has, and the composition may really crystallise or unmix.", "cell": "Number 3 of 6. One cell's values scatter about the glass's.", "atoms_in_the_cell": {"Al": 31, "Ba": 3, "N": 19, "O": 37, "Si": 8}, "structure": {"method": "A learned potential's quench, last relaxed in r²SCAN+rVV10 by our DFT code.", "cubic_cell_side_angstrom": 10.594, "positions_angstrom": {"Al": [[4.69, 6.71, 9.53], [0.16, 7.55, 9.92], [6.3, 4.54, 8.16], [9.87, 0.31, 10.26], [3.31, 6.35, 3.52], [4.42, 6.63, 6.39], [1.99, 3.66, 3.08], [5.92, 9.69, 8.7], [3.72, 4.06, 5.92], [7.27, 7.69, 7.1], [9.3, 9.12, 8.02], [0.83, 8.17, 2.32], [1.2, 4.89, 8.37], [4.67, 9.49, 5.85], [9.9, 10.24, 2.7], [0.35, 3.78, 5.97], [0.81, 2.92, 0.23], [3.5, 1.47, 4.83], [7.02, 1.81, 9.68], [2.54, 2.13, 7.1], [7.98, 1.53, 4.38], [8.99, 6.98, 3.5], [5.66, 10.35, 3.19], [7.92, 1.83, 1.77], [10.01, 5.51, 0.87], [2.29, 7.85, 7.71], [5.7, 1.57, 6.89], [8.85, 5.77, 8.26], [8.67, 1.07, 7.05], [0.24, 0.42, 5.54], [2.01, 0.74, 1.39]], "Ba": [[4.1, 3.02, 10.17], [7.58, 8.69, 0.79], [6.15, 4.81, 2.15]], "N": [[9.87, 9.12, 9.74], [9.94, 2.41, 6.76], [2.81, 5.13, 2.26], [10.13, 3.74, 1.22], [7.26, 1.39, 5.99], [9.64, 8.41, 2.65], [4.19, 2.3, 6.31], [3.27, 8.37, 6.09], [9.06, 0.52, 1.3], [5.86, 7.82, 5.87], [0.38, 3.82, 4.06], [8.75, 1.43, 8.99], [10.31, 5.18, 7.14], [1.07, 0.94, 10.34], [2.07, 3.92, 6.99], [4.38, 10.57, 4.41], [0.88, 6.82, 0.97], [9.12, 7.5, 7.21], [5.89, 0.37, 10.01]], "O": [[3.56, 6.71, 0.26], [1.74, 9.42, 8.34], [1.75, 2.45, 1.77], [5.12, 4.91, 6.81], [3.29, 3.1, 4.11], [5.52, 5.13, 9.71], [9.8, 10.32, 6.84], [5.16, 10.42, 7.29], [6.76, 9.03, 3.64], [7.32, 6.54, 3.84], [8.26, 4.06, 8.52], [1.95, 4.57, 10.28], [9.6, 0.67, 4.2], [2.03, 7.63, 3.63], [7.13, 6.13, 7.9], [3.74, 6.82, 8.04], [1.12, 7.41, 6.28], [8.39, 3.0, 3.2], [6.85, 1.1, 3.03], [9.11, 5.52, 2.44], [1.25, 6.74, 8.77], [3.49, 5.69, 5.13], [2.88, 1.28, 8.55], [5.65, 8.15, 9.46], [0.92, 9.57, 4.83], [3.32, 9.87, 10.26], [7.49, 9.29, 7.97], [5.25, 9.59, 1.64], [6.08, 2.67, 8.38], [6.96, 2.73, 0.61], [3.79, 1.06, 1.29], [0.17, 3.47, 9.17], [1.81, 1.27, 5.7], [4.91, 7.05, 3.32], [9.4, 6.24, 9.96], [1.13, 9.99, 2.15], [9.95, 6.45, 4.77]], "Si": [[2.34, 5.83, 0.79], [10.25, 6.65, 6.3], [9.77, 3.92, 2.88], [2.18, 0.03, 9.3], [9.46, 2.92, 8.33], [4.63, 10.49, 0.47], [1.9, 8.38, 5.14], [6.18, 7.64, 4.18]]}}, "density": {"method": "The volume that VASP's r²SCAN+rVV10 gave after the learned potential's quench.", "known_error": "It was 4% from the measured density (root mean square) in 45 oxide glasses and dense films.", "g_per_cm3": 3.26}, "thermal_conductivity": {"method": "Calculated by the harmonic theory of Allen and Feldman, in r²SCAN+rVV10 without spin, by our plane-wave PAW DFT code. That relaxed the cell's atoms again at its volume, to 0.003 eV/Å, and found its force constants by perturbation theory, at 500 eV and Γ. They were interpolated to 4×4×4 wavevectors, with the long-ranged forces of the Born charges. A mode's diffusivity sums its couplings to the others by the heat flux, and we gave that sum's delta function a Gaussian's standard deviation of 1.6 meV, which is four spacings of the lower half of the modes. The modes have Bose–Einstein statistics, and the structure is frozen at every temperature. Anharmonicity, the long free paths of sound waves, any electrons' heat and a film's interfaces are left out.", "known_error": "It usually reads low, and it failed its check on films. For about 55 bulk oxide glasses at room temperature, it gave a median 0.8 of the measured value, and 0.65 to 1.1 for eight in ten. About a quarter of those were measured as diffusivities, which we multiplied by our own heat capacities. For 19 oxide and nitride films the median was 0.8 too, but that range was 0.5 to 1.6, and it predicted the changes between one laboratory's films no better than assuming none. In–Zn and In–Ga–Zn oxides read 0.45 to 0.75, and no oxide of Hf or Zr could be checked. Other temperatures are nearly unchecked, and the cold values can be much lower still, as Si₃N₄'s was at 100 K.", "at_300_k_w_per_m_k": 1.18, "along_x_y_and_z_at_300_k_w_per_m_k": [1.09, 1.25, 1.21], "by_temperature_w_per_m_k": {"100 K": 0.45, "150 K": 0.718, "200 K": 0.921, "250 K": 1.07, "300 K": 1.18, "400 K": 1.32, "500 K": 1.4, "600 K": 1.45}}, "dielectric_response": {"method": "Perturbation theory in r²SCAN+rVV10 by our DFT code, on a shifted 2×2×2 mesh, with the ions' part from the harmonic modes at Γ. One soft mode can dominate that part in a cell.", "known_error": "These weren't themselves checked against measurements. In 356 oxide cells both constants were a median 2% above those of a method in VASP, whose static constant erred by about 25% against measured oxides. That one was 1.6 to 1.8 times too high for five of nine films with much La or Zr, and only 0.4 to 0.6 of the four highest measured constants, those of Nb₂O₅, SrTa₂O₆, LaLuO₃ and a bismuth borate.", "electronic_dielectric_constant": 3.21, "static_dielectric_constant": 10.8, "mean_born_charges_e": {"Al": 2.65, "Ba": 2.69, "N": -2.25, "O": -1.95, "Si": 3.07}}, "run_times": ["r²SCAN+rVV10 relaxation, perturbation theory with a field and Allen–Feldman sums in our DFT code (98 atoms): 345 s on 16 vCPUs (AMD EPYC)."]}